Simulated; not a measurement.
{"fragment": "TaH(CH3)3Cl", "formula": "TaC3H10Cl", "face": "Al₃Ta(110)", "about": "Part of a network of reactions for the thermal atomic layer deposition of Al3Ta on itself. The slab was cut from the crystal at rev-vdW-DF2's lattice (a = 3.846, c = 8.550 Å), and is 8.1 Å thick, with its lowest 57% of atoms held and Al outermost. In rev-vdW-DF2 it had the lowest surface energy of 23 endings of 9 low-index faces that aren't polar, each in its smallest cell, at chemical potentials midway between those of the film's equilibria with its two neighbouring solids. In rev-vdW-DF2's tests of this slab with Cl, CO and an adatom, a finer k-mesh than the energies' moved an energy of adsorption by up to 0.01 eV (0.7%), a wider cell (where the site was the same) by 0.01 eV (0.6%), and more held layers by 0.04 eV (2.3%), where the percentages are of those energies' mean size.", "method": "Plane-wave PAW DFT. rev-vdW-DF2 made the structures and vibrations, from starts that learned potentials proposed, and r²SCAN+rVV10, optB88-vdW and RPBE are single points on those structures. optB88-vdW is close kin to rev-vdW-DF2, so their agreement shows little, and RPBE has no dispersion, so it binds large fragments too weakly. A star marks what is adsorbed. Each fragment is alone in its cell on a clean face, where a film that grows is crowded and rough. Energies are electronic, with no zero-point energy unless they say so. The slab is Al66Ta18, with its lowest 48 atoms held, in a cell of 1.40 nm² by 25 Å, with a dipole correction. Its k-mesh is 2×2 shifted for structures and 3×3 for energies, which are extrapolated from a Gaussian smearing of 0.2 eV. Each energy had a search for lower electronic states. rev-vdW-DF2's also tested for a magnet, and the other methods have spin only where it found one. Free molecules and solids were relaxed in rev-vdW-DF2 too, in cells and meshes of their own, and each method has one cutoff for them and the slab. Atoms count as bonded within 1.22 times the sum of their covalent radii plus 0.1 Å, and hollows of different stacking aren't told apart. Wavenumbers are with the slab held still, so by the reduced mass the stretch of a bond to one of its atoms is too low, by up to about half where that atom is much the lighter.", "search": "The learned potential PET-MAD relaxed 112 starts, which were made by docking it at random sites. It then tried 96 changes to the lowest. Another learned potential relaxed 144 more starts. DFT relaxed 5 of the proposed structures.", "known_errors": ["Against 9 binding energies of H, O and small molecules on Ru, Rh and Ir, derived from measurements, the mean absolute error was 0.33 eV (29% of the mean size) in rev-vdW-DF2, 0.49 (43%) in r²SCAN+rVV10, 0.33 (29%) in optB88-vdW and 0.29 (25%) in RPBE. In rev-vdW-DF2, all of them were too strong. RPBE's error is mostly that of NH₃ and two alkanes, which it binds too weakly or not at all. In rev-vdW-DF2, 7 differences between them of over 0.2 eV (0.61 on average) were 25% off, and 100% had the right sign. So rev-vdW-DF2 missed our pass mark (0.2 eV and 25%, with differences under 50% off and 85% right in sign). Trends between faces are barely tested. No measured case had a halogen, a precursor or a large ligand, or was on Mo or a compound.", "In all 26 whole reactions that were checked against tabulated enthalpies (of metal halides, carbonyls and RuO₄), all four methods put the way from the gaseous precursor to the film too far uphill, by a mean 1.6 to 1.9 eV a molecule (47% to 57% of the mean size). Their spread doesn't show this error, and how it's shared among the steps is unknown.", "A random 75 early fragments were searched again, about three times as hard and from another seed. In rev-vdW-DF2 that found a state over 0.1 eV lower (3% of a mean formation energy) in 6 of them, by at most 0.8 eV. The larger ones among them had had about 50 to 65 starts on PET-MAD, where later ones have 112."], "first_starts_that_became_something_else_on_PET-MAD": {"TaH(CH3)3* + Cl*": 4, "TaH(CH3)2Cl* + CH3*": 1}, "formation_energy_eV": {"reaction": "Ta(solid) + 3 CH4(g) + HCl(g) → TaH(CH3)3Cl* + 1.5 H2(g)", "rev-vdW-DF2": -0.01, "r²SCAN+rVV10": -0.17, "optB88-vdW": -0.17, "RPBE": 1.56, "range": "1.73 eV, 362% of their mean size (0.16 eV without RPBE)", "signs": "differ, but only by RPBE's"}, "in_rev-vdW-DF2": {"bonded": "Ta to 4 Al and 1 Ta; C to 1 Al (×2); Cl to 1 Al; H to 1 Al", "bonds_to_the_slab_Å": {"Ta1–Ta(s)": [2.74], "Ta1–Al(s)": [2.85, 2.88, 2.95, 3.17], "C2–Al(s)": [2.11], "C10–Al(s)": [2.24], "Cl14–Al(s)": [2.44], "H15–Al(s)": [1.72]}, "own_bonds_Å": {"Ta1–C2": 2.54, "Ta1–C6": 2.26, "Ta1–C10": 2.37, "Ta1–Cl14": 2.54, "Ta1–H15": 1.84}, "bader_charge_e": -1.84, "bader_charges_e": {"Ta1": 1.26, "C2": -0.7, "C6": -0.39, "C10": -0.66, "Cl14": -0.74}, "work_function_eV": {"clean": 4.01, "with_it": 3.83}, "d_band_centre_of_the_bonded_atoms_when_clean_eV": 0.47, "largest_move_of_a_slab_atom_Å": 0.16, "poses_and_their_eV_above_it_on_the_structures_mesh": [["Ta to 4 Al and 1 Ta; C to 1 Al (×2); Cl to 1 Al; H to 1 Al", 0.0], ["Ta to 4 Al and 1 Ta; C to 1 Al; Cl to 1 Al; H to 1 Al", 0.12], ["Ta to 4 Al and 1 Ta; C to 1 Al (×3); Cl to 1 Al; H to 1 Ta", 0.43]], "structure_Å": "Ta1 0.00 0.00 1.52; C2 -0.85 2.29 2.25; H3 -0.24 3.21 2.29; H4 -1.90 2.53 2.48; H5 -0.50 1.70 3.11; C6 -2.01 -0.23 2.51; H7 -2.56 -1.18 2.38; H8 -2.74 0.58 2.34; H9 -1.73 -0.18 3.58; C10 1.52 -1.62 2.34; H11 2.55 -1.32 2.58; H12 0.90 -1.30 3.22; H13 1.44 -2.72 2.38; Cl14 1.98 1.37 2.32; H15 -0.63 -1.73 1.57; Ta(s) 0.28 0.10 -1.20; Al(s) 1.69 -1.98 0.13; Al(s) -1.09 2.29 0.15; Al(s) -1.13 -2.11 -0.02; Al(s) 1.74 2.21 0.04"}, "run_times": ["a search for a fragment's poses with the learned potential PET-MAD (99 atoms): 977 s on 16 vCPUs (AMD EPYC).", "relaxations with a learned potential, and not DFT (99 atoms): 41 s on one shared H100.", "rev-vdW-DF2 relaxation of a slab, 6 runs (84 to 99 atoms): 35 to 375 s each on 16 vCPUs (AMD EPYC, Intel Xeon).", "rev-vdW-DF2 single point on a slab, with a search for lower electronic states, 3 runs (84 to 99 atoms): 18 to 319 s each on 16 vCPUs (AMD EPYC).", "r²SCAN+rVV10 single point on a slab, with a search for lower electronic states, 2 runs (84 to 99 atoms): 126 to 445 s each on 16 vCPUs (AMD EPYC, Intel Xeon).", "optB88-vdW single point on a slab, with a search for lower electronic states, 2 runs (84 to 99 atoms): 29 to 170 s each on 16 vCPUs (AMD EPYC, Intel Xeon).", "RPBE single point on a slab, with a search for lower electronic states, 2 runs (84 to 99 atoms): 28 to 170 s each on 16 vCPUs (AMD EPYC, Intel Xeon).", "rev-vdW-DF2 force constants of an adsorbate by finite differences in the DFT code, 3 runs (99 atoms): 447 to 732 s each on 16 vCPUs (AMD EPYC, Intel Xeon)."]}